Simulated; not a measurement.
{"material": "amorphous Al₅₈Si₄₂ oxynitride with 18% N", "family": "silicate glasses and oxynitrides", "design": {"base": "Al", "second": "Si", "second_percent": 42, "third": null, "third_percent": 0, "fourth": null, "fourth_percent": 0, "nitrogen": 18}, "nominal_atomic_percent": {"Al": 22.58, "N": 10.99, "O": 50.08, "Si": 16.35}, "method": "The learned potential PET-MAD-S 1.6 cooled 6 melts of about 101 atoms (starting temperature 3500 to 4200 K) at 78 to 92 K/ps, with its pressure corrected to DFT's, to 45% of their starting temperature, and then to 300 K in a few ps. r²SCAN+rVV10 then relaxed each glass's atoms and volume at 0 K. Springs kept the hot anions from pairing. So fast a quench leaves more disorder than a real glass has, and the composition may really crystallise or unmix. VASP then calculated the cells in r²SCAN+rVV10 at one k-point, without spin. A cell counts as relaxed if no force is over 0.15 eV/Å. A learned potential proposes how the ions follow a strain or a field, and directions in which it slides are pinned. That can leave one cell's modulus a fifth too high. The moduli are Voigt's averages, an upper bound. Neighbours are counted within 1.32 times the cation's usual distance to its three nearest anions, and their means are over the cations. The mean bond length averages each kind of bond's median. The formation energy is from the elements' crystals and molecules, whose runs had their own cutoff and k-meshes, with no correction. The electrons' responses are plain r²SCAN's. The spectrum is of independent electrons on a finer mesh, with the empty bands raised by HSE06's shift. Tauc's line is fitted where α is 30,000 to 200,000 per cm, and no gap is given where it ends well below the cells' lowest transitions. The index is at 633 nm, from ε∞ in a finite field, with that spectrum's dispersion.", "check_against_measurements": {"summary": "Against measurements on dense films and bulk glasses of oxides and oxynitrides, this method's mean error, and its root-mean-square error in a change, were: density 1% low and 5% (45 cases); Young's modulus 18% low and 21% (29 cases); index 1% high and 3% (34 cases); dielectric constant κ 3% low and 37% (76 cases); Tauc gap 13% low and 23% (31 cases, and 1 with no value). Over amorphous materials of all sorts, they were 1% high and 2% for 50 bond lengths, and 1% high and 13% for 53 coordination numbers. No formation energy or thermal conductivity was compared.", "properties": {"density": {"bar": "met", "least_change_taken_as_resolved": "12%"}, "Young's modulus": {"bar": "missed, with an error in a change of 21% (23% among films), against a bar of 11% and 64% for predicting no change", "least_change_taken_as_resolved": "26%"}, "refractive index": {"bar": "missed, with an error in a change of 4.1% among films, against a bar of 3.5% and 19% for predicting no change", "least_change_taken_as_resolved": "7%"}, "dielectric constant κ": {"bar": "missed, with an error in a change of 37% (45% among films), against a bar of 15% and 90% for predicting no change", "least_change_taken_as_resolved": "57%"}, "Tauc gap": {"bar": "missed, with an error in a change of 23%, against a bar of 9% and 39% for predicting no change", "least_change_taken_as_resolved": "26%"}, "mean bond length": {"bar": "missed, with an error in a change of 2.7% among films, against a bar of 2% and 22% for predicting no change", "least_change_taken_as_resolved": "4%"}, "mean coordination number": {"bar": "missed, with an error in a change of 13% (15% among films), against a bar of 10% and 69% for predicting no change", "least_change_taken_as_resolved": "17%"}}}, "density_g_per_cm3": {"mean": 2.827, "standard_error": 0.03, "cells": 6}, "youngs_modulus_gpa": {"mean": 131.467, "standard_error": 5.664, "cells": 6}, "refractive_index": {"mean": 1.676, "standard_error": 0.009, "cells": 4}, "static_dielectric_constant": {"mean": 7.104, "standard_error": 0.214, "cells": 4}, "tauc_gap_ev": {"mean": 5.64, "standard_error": 0.018, "cells": 4}, "mean_coordination": {"mean": 4.203, "standard_error": 0.029, "cells": 6}, "mean_bond_length_angstrom": {"mean": 1.756, "standard_error": 0.002, "cells": 6}, "formation_energy_ev_per_atom": {"mean": -2.691, "standard_error": 0.012, "cells": 6}, "reuss_lower_bound_on_youngs_modulus_gpa": 123.28, "neighbours": {"Al": {"N": {"number": 0.869, "median_distance_angstrom": 1.865}, "O": {"number": 3.474, "median_distance_angstrom": 1.814}}, "N": {"Al": {"number": 1.776, "median_distance_angstrom": 1.865}, "Si": {"number": 1.537, "median_distance_angstrom": 1.709}}, "O": {"Al": {"number": 1.571, "median_distance_angstrom": 1.814}, "Si": {"number": 0.97, "median_distance_angstrom": 1.636}}, "Si": {"N": {"number": 1.04, "median_distance_angstrom": 1.709}, "O": {"number": 2.97, "median_distance_angstrom": 1.636}}}, "spectrum": {"note": "Near and below the gap it includes the defect states that so fast a quench leaves.", "photon_energy_ev": [4.6, 5.1, 5.6, 6.1, 6.6, 7.1, 7.6, 8.1, 8.6], "epsilon_2": [0.001, 0.014, 0.043, 0.099, 0.212, 0.373, 0.64, 0.994, 1.312]}, "notes_on_the_results": {"remarks": ["HSE06's highest filled and lowest empty levels at Γ, which may be a defect's, lie 4.69, 4.77, 4.65, 4.99 eV apart in the cells. It puts the six levels on each side of the gap 1.01 eV further apart, on average, than r²SCAN does.", "Tauc's line is fitted to the cells' mean r²SCAN spectrum of independent electrons, raised by that much, where α is 30,000 to 200,000 cm⁻¹. α first reaches 10,000 cm⁻¹ at 5.85 eV and 100,000 cm⁻¹ at 7.40 eV.", "The cells' own indices are 1.688, 1.656, 1.667, 1.694, and those cells' mean density is 2.847 g/cm³."]}, "run_times": ["melt and quench on the learned potential PET-MAD-S 1.6 (with VASP's single points, to correct its pressure), 6 runs (100 to 103 atoms): 6,491 to 7,222 s each on 4 vCPUs (AMD EPYC).", "r²SCAN+rVV10 relaxation in VASP, 6 runs (100 to 103 atoms): 167 to 314 s each on 16 vCPUs (AMD EPYC, Intel Xeon).", "r²SCAN response to a field in VASP, 4 runs (100 to 103 atoms): 434 to 927 s each on 16 vCPUs (Intel Xeon).", "r²SCAN+rVV10 force constants in VASP, 4 runs (100 to 103 atoms): 353 to 659 s each on 16 vCPUs (AMD EPYC, Intel Xeon).", "r²SCAN+rVV10 elastic constants in VASP, 6 runs (100 to 103 atoms): 551 to 1,173 s each on 16 vCPUs (AMD EPYC, Intel Xeon).", "HSE06 levels in VASP, 4 runs (100 to 103 atoms): 102 to 161 s each on 16 vCPUs (AMD EPYC, Intel Xeon).", "r²SCAN optical spectrum in VASP, 4 runs (100 to 103 atoms): 355 to 690 s each on 16 vCPUs (AMD EPYC, Intel Xeon)."]}